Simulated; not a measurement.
{"formula": "Ca2Pd3Sb", "space_group": "R-3m", "property": "optical response and colour of a metal", "method": {"name": "r²SCAN", "program": "dft", "known_error": "In our tests on 21 metals, its reflectance near 633 nm missed the measured one by 4 percentage points in the median, but by 19 to 28 in copper, TiN and AuAl₂, and in an earlier test by 38 in VN."}, "notes": ["The spectrum is that of independent particles, without local fields or spin–orbit coupling. The free electrons' damping isn't calculated, but taken as 0.1 eV. The transitions between bands are smeared by 0.1 eV, and their lifetimes, which would smooth peaks and dips, are left out.", "A reflectance is a flat surface's at normal incidence, and the colour is that of its mirror reflection in daylight. They and ε are means over polarisations. The film is free-standing and has that mean ε, and the sunlight is AM1.5G. The sphere is far smaller than the wavelength, and a value for a range is a mean over photon energy.", "The lowest plasmon is taken as the first energy at which ε₁ rises through zero with an ε₂ under 2, or under 5 if that zero is sharp. The strongest peak of energy loss can lie far higher. Over 8 eV ε₁ often grazes zero, so the plasmon can be many eV wide, and another zero could have counted. Its energy hasn't been tested against measurement."], "values": {"unscreened_plasma_energy_of_free_electrons_eV": 4.68, "least_unscreened_plasma_energy_over_polarisations_eV": 3.89, "polarisation_of_plasmon_and_onset": "along c", "lowest_plasmon_eV": 10.01, "interband_onset_eV": null, "reflectance_percent": {"450 nm": 51, "550 nm": 58, "633 nm": 57, "650 nm": 57}, "permittivity_at_633_nm": {"ε1": -5.5, "ε2": 12}, "interband_ε2": {"0.5 eV": 66, "0.75 eV": 51, "1 eV": 32, "1.25 eV": 22, "1.5 eV": 15, "2 eV": 12, "3 eV": 6.2, "5 eV": 6.4}, "plasmonic_quality_−ε1/ε2_at_633_nm": 0.46, "colour_CIELAB": {"L*": 80, "a*": -1, "b*": 7, "C*": 7}, "sunlight_absorbed_by_an_opaque_piece_percent": 37, "daylight_through_a_10_nm_film_percent": 39, "width_of_hyperbolic_range_eV": 0.0, "absorption_of_a_small_sphere_in_water_um2_per_um3": {"400 to 700 nm": 29, "700 to 1350 nm": 6.6}, "mean_interband_ε2_from_800_to_2500_nm": 35}, "structure": {"cell": {"a": 5.669, "c": 13.074}, "sites": [["Ca", "6c", 0, 0, 0.3746], ["Pd", "9d", 0.5, 0, 0.5], ["Sb", "3a", 0, 0, 0]], "relaxed_in": "r²SCAN", "starting_structure": "a calculated one from the Alexandria database"}, "ground_state": {"method": "r²SCAN", "program": "dft", "energy_above_hull_meV_per_atom": 39, "magnetic_order": "none"}, "notes_on_the_results": {"notes": ["The free electrons' plasma energy is 4.68 eV (3.9 across c and 5.9 along c). The plasmon is given for light polarised along c, where the crystal conducts best. That polarisation's ε₁ first rises through zero at 4.45 eV, but with an ε₂ of 4.9 that is too damped to count as a plasmon. With such a loss a zero counts only if its width is under a fifth of its energy, and this one's width is 2.03 eV. The lowest zero that is sharp, or has little loss, is the plasmon at 10.01 eV.", "Up to 8 eV, the mean ε₂ of the transitions between bands has a local peak of 7.0 at 5.1 eV. For light polarised along c, the ε₂ of the transitions between bands is already over 1 at 0.3 eV, the lowest energy that is looked at, so no onset is given. A clear window, in which it stays under 1 just above the plasmon, is looked for only where the plasmon lies under 5 eV.", "At 633 nm, by axis, ε is −0.74 + 13i across c and −15 + 10i along c. Depending on the polarisation, it reflects 48% across c and 77% along c, a contrast of 30 points by the unrounded values.", "Between 0.5 and 5 eV, a small sphere of it in water absorbs with its most prominent peak at 3.08 eV, where its cross-section for each volume is 53 μm² per μm³ and ε is −2.1 + 4.5i for the polarisation that absorbs most. The sphere's plasmon needs ε₁ near −3.5 and a small ε₂.", "From 5.90 eV to 6.80 eV, ε₁ is negative for one polarisation and positive for another, and that is the widest of several such stretches. But to count as hyperbolic it has to be larger in size than ε₂ in both, and no such range is 0.05 eV wide. Within that stretch it comes nearest at 6.28 eV, where ε is 0.31 + 3.9i across c and −0.70 + 3.5i along c."]}, "run_times": {"this_property": ["r²SCAN single point with independent-particle optics (6 atoms, 8×8×8 k-mesh, 107 bands, k·p interpolation between the k-points): 80 s on 4 vCPUs (Intel Xeon)."]}}